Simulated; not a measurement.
{"formula": "TiNi15Sn4", "space_group": "P4/mmm", "property": "Bader charges", "method": {"name": "r²SCAN, with Bader's analysis of the density", "program": "our DFT code", "known_error": "In our tests on over 100 crystals, our DFT code's and VASP's mean charges of an element differed by 0.01 e in the median, and by about 0.3 e at most, in perchlorates, where our DFT code's match a calculation with all the electrons."}, "notes": ["Sites are numbered by element in the order of the structure's list, and are given only where an element's atoms differ by 0.05 e or more.", "A Bader charge is not an oxidation state: in a salt it's usually smaller, and in an alloy it also counts how the atoms share the space.", "Our own script averages the atoms' charges, and gives any maximum of the density on a bond between two like atoms of a non-metal or metalloid to those atoms.", "Electrons between the atoms, as in an electride, count as an atom's unless the density has a maximum there.", "The values leave out spin–orbit coupling."], "structure": {"cell": {"a": 3.672, "c": 18.252}, "sites": [["Ti", "1a", 0, 0, 0], ["Ni", "1c", 0.5, 0.5, 0], ["Ni", "2e", 0, 0.5, 0.5], ["Ni", "2h", 0.5, 0.5, 0.1962], ["Ni", "2h", 0.5, 0.5, 0.3983], ["Ni", "4i", 0, 0.5, 0.0936], ["Ni", "4i", 0, 0.5, 0.297], ["Sn", "2g", 0, 0, 0.1957], ["Sn", "2g", 0, 0, 0.3987]], "relaxed_in": "r²SCAN", "starting_structure": "a calculated one from the Alexandria database"}, "values": {"mean_charges_e": {"Ti": 1.46, "Ni": -0.25, "Sn": 0.57}, "charges_of_unlike_sites_e": {"Ni1": -0.4, "Ni2": -0.19, "Ni3": -0.21, "Ni4": -0.2, "Ni5": -0.35, "Ni6": -0.19}, "mean_basin_volumes_Å3": {"Ti": 8.9, "Ni": 11.9, "Sn": 14.7}}, "ground_state": {"method": "r²SCAN", "program": "our DFT code", "energy_above_hull_meV_per_atom": 5, "magnetic_order": "none"}, "run_times": {"this_property": ["Our DFT code, r²SCAN single point with Bader charges (20 atoms, 900 k-points): 77 s on 16 vCPUs (Intel Xeon)."]}}